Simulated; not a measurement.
{"formula": "CsYCdSe3", "space_group": "Cmcm", "property": "the band gap in LAK, TASK, mTASK or HLE17, semilocal stand-ins for a hybrid", "method": {"name": "a meta-GGA made for gaps, starting from the crystal as relaxed in r²SCAN+rVV10", "program": "VASP 6.6.1", "settings": {"functional": "LAK"}, "run_in": "LAK", "in_general": "Each meta-GGA is self-consistent on the ground state's structure and magnetic order, without spin–orbit coupling. In our tests against measured gaps, mean errors for s–p semiconductors and wide-gap insulators were: TASK +0.1 and −0.5 eV, mTASK +0.4 and +0.5, LAK −0.2 and −2.4, HLE17 −0.3 and −1.7, and r²SCAN −0.6 and −2.5. All were low for oxides with empty d shells, and TASK averaged −0.7 in oxides and fluorides. VASP gives the levels, and our own scripts find the band edges. Any check in GPAW calls Libxc through a wrapper of our own for LAK and HLE17, and makes some of its PAW files afresh."}, "structure": {"cell": {"a": 4.247, "b": 15.82, "c": 11.094}, "sites": [["Cs", "4c", 0, 0.2571, 0.25], ["Y", "4a", 0, 0, 0], ["Cd", "4c", 0, 0.5431, 0.25], ["Se", "4c", 0, 0.9407, 0.25], ["Se", "8f", 0, 0.379, 0.5444]], "relaxed_in": "r²SCAN+rVV10", "starting_structure": "a measured one from the Crystallography Open Database"}, "values": {"band_gap_in_LAK_in_eV": 2.84, "excess_of_the_least_direct_gap_over_the_band_gap_in_LAK_in_eV": 0.1}, "notes_on_the_results": {"notes": ["Band gap in LAK, by VASP, on the structure that r²SCAN+rVV10 gave: 2.84 eV, indirect, from Γ to the zone-boundary point k = (0, 1, 0). The least direct gap is 2.94 eV, at the zone-boundary point k = (0, 1, 0). Here k is in the reciprocal axes of the conventional cell.", "Band gap in r²SCAN+rVV10 itself, by our DFT code in the ground state: 2.66 eV, indirect, from Γ to the zone-boundary point k = (0, 1, 0)."]}, "run_times": {"this_calculation": ["VASP, LAK ground state and band-edge search (12 atoms, 24 k-points): 5.6 min on 16 vCPUs (AMD EPYC)."]}}